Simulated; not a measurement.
{"formula": "LaMnIrSi2", "space_group": "I-4m2", "property": "plasma frequency and Fermi velocity", "method": {"name": "r²SCAN", "program": "The DFT code and BoltzTraP2 26.3.1", "known_error": "In our tests on 28 metals, its plasma frequencies missed the measured ones by 13% in the median and were mostly too high, most of all in the magnets Fe and FeSn, at 1.7 and 2.6 times the measured."}, "notes": ["BoltzTraP2 interpolated the bands from 314 irreducible k-points. The sums over the Fermi surface are at 300 K, without spin–orbit coupling, averaged over magnetic domains. The plasma frequency is Drude's, unscreened. All electrons are taken to have one mean free path λ, which isn't calculated. Correlations that make electrons heavier are left out.", "These are the figures of the magnetic order that is given, and can change much with that order.", "The remaining notes are on the crystal's structure and ground state.", "r²SCAN can give a metal moments that are too large, or that the real one lacks, and can choose the wrong order."], "structure": {"cell": {"a": 4.09, "c": 10.578}, "sites": [["La", "2a", 0, 0, 0], ["Mn", "2c", 0, 0.5, 0.25], ["Ir", "2d", 0, 0.5, 0.75], ["Si", "4e", 0, 0, 0.3779]], "relaxed_in": "r²SCAN", "starting_structure": "a calculated one from the Open Quantum Materials Database"}, "values": {"plasma_frequency_eV": 2.15, "rms_fermi_velocity_1e5_m_per_s": 3.0, "resistivity_times_mean_free_path_1e-16_ohm_m2": 34.1, "lowest_plasma_frequency_eV": 2.09, "highest_plasma_frequency_eV": 2.19, "resistivity_times_mean_free_path_along_best_axis_1e-16_ohm_m2": 33.0, "resistivity_times_mean_free_path_along_worst_axis_1e-16_ohm_m2": 34.7}, "ground_state": {"method": "r²SCAN", "program": "dft", "energy_above_hull_meV_per_atom": 0, "magnetic_order": "antiferromagnetic"}, "notes_on_the_results": {"notes": ["The plasma frequency is 2.19 eV in the ab plane and 2.09 along c, with a root mean square of 2.15. On their own k-mesh, these sums have 0.35 states per eV and atom at the Fermi level.", "The resistivity times λ is 34.7 × 10⁻¹⁶ Ω m² in the ab plane and 33.0 along c, with a harmonic mean of 34.1."]}, "run_times": {"this_property": ["r²SCAN single point with band energies, 3 runs (10 atoms, 540 k-points, spin-polarised): from 37 s (bands at 134 k-points) to 67 s (bands at 314 k-points) on 16 vCPUs (AMD EPYC), summing to 2.8 min.", "BoltzTraP2, band interpolation and Boltzmann transport, 2 runs (10 atoms): 3 s (8 bands, 134 irreducible k-points) and 5 s (10 bands, 314 irreducible k-points) on 4 vCPUs (AMD EPYC).", "Together these used 46 vCPU-minutes."]}}